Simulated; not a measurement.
{"formula": "DyNiSb2", "space_group": "P4/nmm", "property": "relaxed structure and formation energy", "method": {"name": "r²SCAN", "program": "our DFT code", "known_error": "On compounds of trivalent lanthanides with 4f in the core in our tests, it missed measured volumes by 1.5% and five formation enthalpies by 0.1 eV per atom on average. Its competing phases and elements may have used one too. Put on one zero, their energies agreed within 0.13 meV per atom in nine of ten, but about one magnetic run in fifty ended in another state."}, "notes": ["A learned potential took the relaxation's first steps, and DFT finished it. No distortion of lower symmetry was looked for, except any that an order of spins or orbitals brings, so the crystal may be unstable against one.", "The values with spin–orbit coupling rest on a further run, with no atom moved. All the others leave it out. The coupling's change in the states at the Fermi level is from a coarse mesh of k-points, which in our tests left it up to 0.06 per eV per atom off.", "The hull is built from a list of measured and predicted phases of these elements, in the same method. Most of those were relaxed by a learned potential and then loosely by DFT, which in a few left the potential's cell as it was.", "The states at the Fermi level are averaged over about 0.1 eV.", "A label such as Sb1 counts that element's sites, in the structure's order.", "Our list of phases has no other structure of this formula, so none was compared.", "Dy is calculated as trivalent, with its 4f electrons held in the core, so their moment and levels are left out. Its PAW file is pslibrary's, regenerated with an added f projector that was set by agreement with VASP.", "Holding 4f in the core leaves false steps in formation energy from one lanthanide to the next. The energy above the hull mostly cancels these steps. A frozen 4f shell overstates the lanthanides' contraction. In our r²SCAN tests against measured cells, insulators' volumes were typically 2% too large with Pr or Nd and 1 to 2% too small with Dy to Tm, against 0.5% too large with Y, La or Lu.", "Its values with spin–orbit coupling are our DFT code's without it, plus the changes that VASP finds in r²SCAN, since our DFT code can't add it with our PAW files that hold 4f electrons in the core."], "values": {"formation_energy_eV_per_atom": -0.759, "energy_above_hull_meV_per_atom": 62, "band_gap_eV": 0.0, "states_at_fermi_level_per_eV_per_atom": 0.55, "unenhanced_sommerfeld_coefficient_mJ_per_K2_per_mol_of_atoms": 1.29, "density_g_per_cm3": 8.75, "volume_Å3_per_atom": 22.05, "magnetic_order_without_4f_moments": "none", "formation_energy_with_spin_orbit_eV_per_atom": -0.755, "band_gap_with_spin_orbit_eV": 0.0, "states_at_fermi_level_with_spin_orbit_per_eV_per_atom": 0.55, "dimensions_of_bonding": 3, "is_polar": false, "nearest_neighbours_Å": {"Ni–Sb": 2.53, "Sb–Sb": 3.06, "Dy–Ni": 3.12}, "neighbours": {"Dy": "4 Ni at 3.12 Å and 8 Sb (4 at 3.20 and 4 at 3.28 Å) [1 more Sb at 3.54 Å]", "Ni": "4 Sb at 2.53 Å, 4 Ni at 3.06 Å and 4 Dy at 3.12 Å", "Sb1": "4 Sb at 3.06 Å and 4 Dy at 3.28 Å", "Sb2": "4 Ni at 2.53 Å and 4 Dy at 3.20 Å [1 more Dy at 3.54 Å]"}, "lowest_mixture_of_other_formulas": [{"formula": "DySb", "space_group": "Fm-3m", "share_of_atoms": 0.5, "formation_energy_eV_per_atom": -1.387, "structure_is_from": "the Materials Project"}, {"formula": "NiSb", "space_group": "P6_3/mmc", "share_of_atoms": 0.5, "formation_energy_eV_per_atom": -0.255, "structure_is_from": "the Materials Project"}], "energy_above_that_mixture_meV_per_atom": 62}, "structure": {"origin_choice": 2, "cell": {"a": 4.331, "c": 9.403}, "sites": [["Dy", "2c", 0.25, 0.25, 0.2384], ["Ni", "2a", 0.75, 0.25, 0], ["Sb", "2b", 0.75, 0.25, 0.5], ["Sb", "2c", 0.25, 0.25, 0.8616]], "relaxed_in": "r²SCAN", "before_relaxation": {"source": "a calculated one from the Materials Project", "space_group": "P4/nmm", "origin_choice": 2, "cell": {"a": 4.377, "c": 9.257}, "sites": [["Dy", "2c", 0.25, 0.25, 0.2401], ["Ni", "2a", 0.75, 0.25, 0], ["Sb", "2b", 0.75, 0.25, 0.5], ["Sb", "2c", 0.25, 0.25, 0.8572]]}}, "notes_on_the_results": {"notes": ["The formation energy is relative to hcp Dy (taken without spin, though weak 5d moments would lower it by about 20 meV per atom), ferromagnetic fcc Ni and rhombohedral Sb.", "The relaxed crystal is itself among the listed phases, one from the Materials Project, and the Materials Project or the COD lists a sample in its space group.", "No lower state came from starting with parallel or opposed spins."]}, "run_times": {"relaxation_and_ground_state": ["Our DFT code, r²SCAN single point, 10 runs: from 9 s (8 atoms, 192 k-points, light settings) to 31 s (16 atoms, 98 k-points, spin-polarised, light settings) on 4 vCPUs (AMD EPYC), summing to 2.6 min.", "Our DFT code, r²SCAN single point, 2 runs (16 atoms, spin-polarised, light settings): 16 s (100 k-points) and 19 s (96 k-points) on 16 vCPUs (AMD EPYC).", "Our DFT code, r²SCAN relaxation (8 atoms, 216 k-points, 6 steps): 23 s on 4 vCPUs (AMD EPYC).", "Our DFT code, r²SCAN relaxation (8 atoms, 486 k-points, 4 steps): 9 s on 16 vCPUs (AMD EPYC).", "Our DFT code, r²SCAN single point with band energies (8 atoms, 294 k-points, bands at 126 k-points): 22 s on 4 vCPUs (AMD EPYC)."]}}